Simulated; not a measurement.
{"formula": "TbPO4", "space_group": "I4_1/amd", "property": "Seebeck coefficient against doping and temperature", "of": {"carriers": "electrons"}, "method": {"name": "Boltzmann equation at a constant relaxation time, on r²SCAN's bands with spin–orbit coupling", "program": "VASP 6.6.1 and BoltzTraP2 26.3.1", "known_error": "In our only tests with gaps over 1 eV in r²SCAN, on three oxides and TiCoSb, whose gaps reach 2.2 eV, it fell short of all 14 measured coefficients, typically by a third."}, "notes": ["The bands are VASP's, with its own PAW files, since our DFT code can't give spin–orbit coupling with the PAW files that we made to hold 4f in the core. So their gap without the coupling can differ from the ground state's.", "BoltzTraP2 interpolated the bands from 173 k-points that symmetry leaves distinct, and misses further points near the edges by about 3 meV.", "Each mass is that of one parabolic band with as many electrons and the same conductivity or Seebeck coefficient.", "The values without an axis are for grains of all orientations side by side.", "While one sign of carrier conducts, the coefficient depends on how the relaxation time changes with energy, and not on its length. The second set of values has scattering in proportion to the density of states, which in doped crystals missed measurements by more, nearly always falling short, and sometimes had the wrong sign.", "Doping only moves the Fermi level in the static crystal's bands, which is crude at 10²¹ per cm³. Phonon drag and polarons are left out, and whether the crystal can be so doped or so heated isn't calculated.", "The remaining notes are on the crystal's structure and ground state.", "Tb is calculated as trivalent, with its 4f electrons held in the core, so their moment and levels are left out. Its PAW file is pslibrary's, regenerated with an added f projector that was set by agreement with VASP.", "Tb's filled 4f level can really lie above the anions' bands, and narrow the gap greatly.", "The gap in r²SCAN is usually too narrow, unless a real 4f level lies inside it."], "caution": "Some of these results are doubtful; see the notes after them.", "structure": {"origin_choice": 2, "cell": {"a": 6.925, "c": 6.044}, "sites": [["Tb", "4a", 0, 0.75, 0.125], ["P", "4b", 0, 0.25, 0.375], ["O", "16h", 0, 0.0757, 0.2164]], "relaxed_in": "r²SCAN", "starting_structure": "a measured one from the Crystallography Open Database"}, "values": {"net_doping_per_cm3": [1e+18, 1e+19, 1e+20, 1e+21], "seebeck_coefficient_microvolt_per_K": {"300 K": [-672, -474, -280, -110], "600 K": [-763, -565, -368, -180], "900 K": [-812, -613, -415, -222]}, "seebeck_coefficient_with_scattering_by_density_of_states_microvolt_per_K": {"300 K": [-605, -408, -219, -68], "600 K": [-706, -508, -312, -134], "900 K": [-766, -568, -370, -184]}, "seebeck_coefficient_by_axis_microvolt_per_K": {"a": {"300 K": [-672, -474, -280, -109], "600 K": [-766, -568, -370, -185], "900 K": [-819, -620, -422, -231]}, "c": {"300 K": [-674, -476, -283, -113], "600 K": [-756, -558, -360, -168], "900 K": [-792, -593, -395, -198]}}, "conductivity_over_relaxation_time_1e18_per_ohm_m_s": {"300 K": [0.017, 0.17, 1.7, 15], "600 K": [0.015, 0.15, 1.5, 14], "900 K": [0.013, 0.13, 1.3, 12]}, "conductivity_over_relaxation_time_by_axis_1e18_per_ohm_m_s": {"a": {"300 K": [0.018, 0.18, 1.8, 16], "600 K": [0.016, 0.16, 1.6, 15], "900 K": [0.014, 0.14, 1.4, 14]}, "c": {"300 K": [0.014, 0.14, 1.4, 13], "600 K": [0.012, 0.12, 1.2, 11], "900 K": [0.01, 0.1, 1.0, 9.4]}}, "fermi_level_above_the_conduction_band_bottom_eV": {"300 K": [-0.14, -0.08, -0.01, 0.08], "600 K": [-0.33, -0.21, -0.09, 0.05], "900 K": [-0.55, -0.37, -0.19, 0.0]}, "conductivity_mass_in_electron_masses": {"300 K": [1.6, 1.6, 1.7, 1.8], "600 K": [1.9, 1.9, 1.9, 2.1], "900 K": [2.2, 2.2, 2.2, 2.3]}, "seebeck_mass_in_electron_masses": {"300 K": [4.0, 4.0, 4.0, 4.0], "600 K": [4.0, 4.0, 4.0, 4.0], "900 K": [3.9, 3.9, 3.9, 3.9]}, "highest_power_factor_over_relaxation_time_1e10_W_per_m_K2_s": {"300 K": 20, "600 K": 44, "900 K": 60}, "doping_at_that_power_factor_per_cm3": {"300 K": 6e+20, "600 K": 1e+21, "900 K": 1e+21}, "seebeck_coefficient_at_that_power_factor_microvolt_per_K": {"300 K": -148, "600 K": -180, "900 K": -222}, "gap_of_these_bands_eV": 6.67}, "ground_state": {"method": "r²SCAN", "program": "our DFT code", "energy_above_hull_meV_per_atom": 0, "magnetic_order_without_4f_moments": "none"}, "notes_on_the_results": {"notes": ["The bands have a gap of 6.67 eV, against a gap of 6.69 eV without spin–orbit coupling. The 4f electrons of Tb are held in the core. That leaves out their moments, which would scatter the carriers, and their levels, which may lie in the gap and trap them.", "Within 0.3 eV of their bottom, the conduction bands have minima at a point near k = (0.33, 0.33, 0) (4 valleys) and at Γ (one valley, 0.14 eV higher). Here k is in the reciprocal axes of the conventional cell. Valleys with a barrier of under 15 meV between them count as one.", "The highest power factor is sought among the dopings of 10¹⁷ to 10²¹ per cm³ that give the coefficient the carriers' own sign, and leave the Fermi level within 0.5 eV of the gap. At 600 and 900 K it is still rising at one of those limits.", "The remaining notes are on the crystal's structure and ground state.", "Only estimates put some other structures of this formula higher, so one may still be lower. They rest partly on a stored DFT result in VASP's r²SCAN, shifted by a fit to the scale of our DFT code's r²SCAN, and partly on a structure that a learned potential relaxed, and DFT didn't."]}, "run_times": {"this_property": ["VASP, r²SCAN single point, 2 runs (12 atoms): 41 s (32 k-points, light settings) and 95 s (144 k-points) on 4 vCPUs (AMD EPYC).", "VASP, r²SCAN single point with band energies (12 atoms, 4×4×4 k-mesh, bands at 94 k-points): 4.3 min on 4 vCPUs (Intel Xeon).", "VASP, r²SCAN+SOC single point with band energies, 3 runs (12 atoms, 4×4×4 k-mesh): from 6.0 min (bands at 18 k-points) to 22 min (bands at 159 k-points) on 16 vCPUs (AMD EPYC), summing to 38 min.", "BoltzTraP2, band interpolation and Boltzmann transport (12 atoms, 11 bands, 173 irreducible k-points): 8 s on 4 vCPUs (Intel Xeon).", "BoltzTraP2, band interpolation and search for valleys (12 atoms, 11 bands, 173 irreducible k-points): 2 s on 4 vCPUs (Intel Xeon).", "Together these used 11 vCPU-hours."]}}